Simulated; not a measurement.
{"formula": "Tl3SBr", "space_group": "C2/m", "property": "orbital make-up of the electronic states", "method": {"name": "r²SCAN+rVV10, with Löwdin's projections of the states", "program": "our DFT code", "known_error": "In our tests on 61 crystals, our DFT code and VASP agreed within 0.05 eV on a centre and 1 point on a share nine times in ten, but another choice of orbitals often changes a share by 10 to 60% of itself, and typically moves a centre by 0.1 eV, or by 0.3 for an early metal's d and 0.7 for a metal's p."}, "notes": ["Our DFT code projects the states on free atoms' orbitals, made orthogonal by Löwdin's method, and our own script averages over energy, so counts and shares are approximate.", "A shell's centre is the mean energy of the middle 80% of its filled states, over all its element's atoms, and its marks are the means around their 10% and 90% points. Its count includes its share of the bonds, so a formally empty shell has one too.", "Energies are from the valence-band top, and states are counted down to −17 eV. A shell may have gaps between its marks, so its centre is a mean and needn't be a level. Weight in a distant band can pull a mark far out, and the centre too.", "The shares of the highest filled and the lowest empty state are means over any states that are degenerate with them. Those within 0.3 eV can differ, since a flatter band nearby can outweigh that state.", "The rest of the states lies in shells that aren't named, such as most elements' outer s, or in no orbital, as between the atoms.", "These states are calculated without spin–orbit coupling, which would split Br 4p and Tl 6p.", "The remaining notes are on the crystal's structure and ground state.", "Without spin–orbit coupling, a narrow gap in r²SCAN+rVV10 of a compound of Sb, Te, Hg or Tl can be too wide as well as too narrow.", "With spin–orbit coupling a gap in r²SCAN+rVV10 is usually too narrow, so it needn't be nearer the real one than the gap without."], "values": {"filled_shells": {"Tl 6s": {"electrons_per_atom": 1.8, "centre_eV": -5.1, "lower_mark_eV": -6.9, "upper_mark_eV": -1.4}, "Tl 6p": {"electrons_per_atom": 1.0, "centre_eV": null, "lower_mark_eV": null, "upper_mark_eV": -1.4}, "S 3p": {"electrons_per_atom": 4.6, "centre_eV": -2.47, "lower_mark_eV": -5.9, "upper_mark_eV": -1.0}, "Br 4p": {"electrons_per_atom": 5.3, "centre_eV": -3.06, "lower_mark_eV": -4.8, "upper_mark_eV": -2.1}}, "shares_within_0.3_eV_of_the_valence_band_top_percent": {"S 3p": 53, "Tl 6s": 32, "Tl 6p": 10, "Br 4p": 3, "the rest": 2}, "shares_within_0.3_eV_of_the_conduction_band_bottom_percent": {"Tl 6p": 73, "S 3p": 7, "Tl 6s": 7, "Br 4p": 6, "the rest": 8}, "shares_of_the_highest_filled_state_percent": {"S 3p": 54, "Tl 6s": 35, "Tl 6p": 6, "Br 4p": 3, "the rest": 2}, "shares_of_the_lowest_empty_state_percent": {"Tl 6p": 71, "Tl 6s": 8, "S 3p": 7, "Br 4p": 5, "the rest": 9}}, "structure": {"cell": {"a": 12.4, "b": 4.191, "c": 12.447, "beta": 104.17}, "sites": [["Tl", "4i", 0.1065, 0, 0.176], ["Tl", "4i", 0.1277, 0, 0.6075], ["Tl", "4i", 0.3868, 0, 0.0745], ["S", "4i", 0.2277, 0, 0.8452], ["Br", "4i", 0.4291, 0, 0.631]], "relaxed_in": "r²SCAN+rVV10", "starting_structure": "a calculated one from the Alexandria database"}, "ground_state": {"method": "r²SCAN+rVV10", "program": "our DFT code", "energy_above_hull_meV_per_atom": 59, "magnetic_order": "none"}, "notes_on_the_results": {"notes": ["Part of Tl 6p lies far down, among the s bands, which pull its lower mark down to −13.1 eV, and can pull its centre too, which comes out at −4.57 eV, so neither is given as a value."]}, "run_times": {"this_property": ["Our DFT code, r²SCAN+rVV10 single point with density of states (10 atoms, 192 k-points, 980-point k-mesh for the density of states): 32 s on 16 vCPUs (Intel Xeon)."]}}